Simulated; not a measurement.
{"formula": "PbCuF4", "space_group": "I4/mcm", "property": "a calculation that gave no result", "of": {"calculation": "magnetocrystalline anisotropy", "settings": {"functional": "r2SCAN", "self-consistent": false}}, "method": {"name": "magnetocrystalline anisotropy, for the crystal as relaxed in r²SCAN+U (U = 3 eV on Cu)", "program": "dft"}, "notes": ["The remaining notes are on the crystal's structure and ground state.", "In our tests on five chlorides and bromides, the gap in r²SCAN with a U was up to 1.5 eV too narrow. We have tested no fluoride, whose gap may be several eV too narrow.", "r²SCAN+U can choose the wrong magnetic order, or give one to a crystal that really has none.", "Where Cu is beyond divalent, the gap and the moments can be false: r²SCAN with a U gave both to LaCuO₃, whose films are paramagnetic metals (Wang et al., arXiv:2504.07369, 2025)."], "caution": "The crystal's structure or ground state is in some doubt; see the notes after the results.", "structure": {"cell": {"a": 5.71, "c": 10.816}, "sites": [["Pb", "4a", 0, 0, 0.25], ["Cu", "4d", 0, 0.5, 0], ["F", "16l", 0.1692, 0.6692, 0.1215]], "relaxed_in": "r²SCAN+U (U = 3 eV on Cu)", "starting_structure": "a calculated one, made by putting other elements into a structure from the Materials Project or the Crystallography Open Database and relaxing it with the learned potential PET-OMat"}, "ground_state": {"method": "r²SCAN+U", "program": "dft", "energy_above_hull_meV_per_atom": 7, "magnetic_order": "antiferromagnetic"}, "notes_on_the_results": {"notes": ["The anisotropy is not settled, since the spins' response to spin–orbit coupling could not be solved in second variation. Self-consistent runs, which don't need that response, weren't made.", "The remaining notes are on the crystal's structure and ground state.", "Learned potentials relaxed some other structures of this formula and put them higher, and DFT didn't calculate them, so one may still be lower."]}, "run_times": {"this_calculation": ["r²SCAN single point with force-theorem magnetic anisotropy, stopped by an error (24 atoms, 32 k-points, spin-polarised): 48 s on 16 vCPUs (Intel Xeon).", "r²SCAN single point (24 atoms, 32 k-points, spin-polarised): 52 s on 4 vCPUs (Intel Xeon).", "pymatgen, Ewald sums of magnetic dipoles: 1 s on 4 vCPUs (Intel Xeon).", "Together these used 16 vCPU-minutes."]}}